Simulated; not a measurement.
{"material": "ScAg₄ on InP(001)", "family": "metallic compounds on III–V and II–VI semiconductors", "design": {"semiconductor": "InP", "face": "(001)", "contact": "ScAg4"}, "name": "ScAg₄ on InP(001)", "semiconductor": "InP", "semiconductor_face": "(001)", "contact": "ScAg4", "contact_structure": "relaxed from COD 2105374", "contact_space_group": "I4/m", "spin": "none, so any magnetic order is left out", "terminating_element": null, "segregated_element": null, "method": "Periodic cells of alternating semiconductor and contact, each with two interfaces and its own orientation of the contact, which takes the strain. The learned potential PET-MAD chose each cell's endings and arrangement. Our DFT code then relaxed all but the semiconductor's middle in r²SCAN (PAW, 480 eV). A barrier joins r²SCAN's Fermi level to the bulk's HSE06 band edges through the electrostatic potential in that middle, with spin–orbit coupling in the valence edge. It and the interface energy are means of the cell's two interfaces. The interface energy is against the bulk semiconductor and the strained contact, whose strain energy is the learned potential's, at the chemical potentials given, which are in the middle of any range that is left free, and against the pure element for any added atoms. That with no reservoir has each cell at the potentials that favour it least, of those that the two crystals allow. A relaxation has settled once its forces are under 0.12 eV/Å and the next step promises under 0.03 eV, or once they are under 0.35 eV/Å and two steps have gained under 0.03 eV.", "check_against_measurements": {"summary": "This method failed its comparison with measurements on such contacts. Against 47 published barriers of cleanly laid contacts on III–V crystals, nearly all pure metals and two on an antimony-covered face, it was 0.30 eV off (root mean square), and 0.19 eV too low on average. The difference between two contacts on one crystal was 0.22 eV off, which is worse than the 0.17 eV of predicting none, though the difference between two semiconductors under one metal did beat that. These compounds, the ordered alloys and interface energies are unchecked. So these values are this method's, and aren't known to be a real contact's.", "properties": {}}, "notes": ["every interface is clean and at 0 K; the search lets the outer 3 to 4 Å of each crystal mix, which for a reactive metal can take up most or all of the contact, as that may be only 11 Å thick", "the search is short and can miss the lowest arrangement, and the barriers have no image lowering or band bending", "the k-mesh is shifted to leave out the zone's centre, so states at a band's very edge aren't sampled; a negative barrier means that the Fermi level lies in the band, and its size is rough", "VASP supplied the band edges' small steps from the k-mesh to the true extrema, and the spin–orbit shift"], "caution": "Some of these results are doubtful; see the notes after them.", "electron_barrier_eV": 0.05, "hole_barrier_eV": 1.28, "hse06_band_gap_eV": 1.34, "interface_energy_J_per_m2": 0.24, "interface_energy_with_no_reservoir_J_per_m2": 0.64, "values_are": "means over the cells", "cells_without_a_result": 0, "barrier_standard_error_eV": 0.13, "barrier_standard_error_is": "from the difference between a cell's two interfaces", "chemical_potentials_against_the_elements_eV": {"In": -0.38, "P": -0.38, "Sc": -0.49, "Ag": -0.12}, "cells": [{"contact_face": "(100)", "contact_strains_percent": [2.6, -5.2], "area_angstrom2": 104.6, "formula": "Ag52In48P54Sc19", "electron_barrier_eV": 0.05, "hole_barrier_eV": 1.29, "interface_energy_J_per_m2": 0.07, "rough_electron_barriers_at_the_semiconductors_upper_and_lower_faces_from_the_field_in_its_middle_eV": [-0.25, 0.34], "k_mesh": [4, 2, 1], "largest_force_eV_per_angstrom": 0.058, "relaxation_settled": true, "thickest_mixed_layer_angstrom": 2.7, "contact_atoms": 71, "contact_atoms_over_3.6_angstrom_from_the_semiconductors": 35, "structure_from_the_learned_potential": {"lattice_angstrom": [[8.349, 0.0, 0.0], [0.0, 12.523, 0.0], [-2.53, -0.306, 37.438]], "species": ["Ag", "Ag", "Ag", "Ag", "Ag", "Ag", "Ag", "Ag", "Ag", "Ag", "Ag", "P", "Sc", "Sc", "P", "Sc", "Ag", "Sc", "Sc", "P", "Ag", "Ag", "P", "P", "P", "In", "In", "In", "In", "In", "In", "P", "P", "P", "P", "P", "P", "In", "In", "In", "In", "In", "In", "P", "P", "P", "P", "P", "P", "In", "In", "In", "In", "In", "In", "P", "P", "P", "P", "P", "P", "In", "In", "In", "In", "In", "In", "P", "P", "P", "P", "P", "P", "In", "In", "In", "In", "In", "In", "P", "P", "P", "P", "P", "P", "In", "In", "In", "In", "In", "In", "P", "P", "P", "P", "P", "P", "In", "In", "In", "In", "In", "In", "P", "P", "P", "P", "P", "P", "In", "In", "In", "In", "In", "In", "Sc", "P", "P", "P", "P", "P", "Ag", "Sc", "Ag", "Sc", "Sc", "Sc", "Sc", "P", "Ag", "Ag", "Ag", "Ag", "Ag", "Ag", "Ag", "Ag", "Ag", "Ag", "Ag", "Ag", "Ag", "Ag", "Ag", "Ag", "Sc", "Sc", "Sc", "Sc", "Ag", "Ag", "Ag", "Ag", "Ag", "Ag", "Ag", "Ag", "Ag", "Ag", "Ag", "Ag", "Ag", "Ag", "Ag", "Ag", "Sc", "Sc", "Sc", "Sc", "Ag", "Ag", "Ag", "Ag"], "cartesian_positions_angstrom": [[0.193, 11.404, -15.913], [0.258, 5.227, -15.643], [4.301, 5.24, -15.572], [4.388, 11.574, -15.616], [2.319, 0.867, -15.046], [6.454, 0.871, -14.994], [6.397, 7.006, -14.911], [2.3, 7.113, -14.884], [0.132, 8.902, -14.581], [4.368, 2.617, -14.43], [4.371, 9.03, -14.398], [0.27, 0.189, -13.744], [2.01, 10.801, -13.517], [6.712, 10.863, -13.487], [7.813, 4.514, -13.341], [2.025, 3.945, -13.309], [4.39, 0.264, -12.889], [5.294, 4.817, -12.775], [0.192, 6.887, -12.661], [2.843, 6.25, -12.475], [8.036, 2.187, -12.464], [5.217, 7.57, -12.252], [4.312, 10.364, -12.029], [0.134, 9.577, -11.928], [4.021, 2.608, -11.884], [1.692, 2.143, -10.511], [6.287, 2.153, -10.414], [6.824, 6.305, -10.305], [2.163, 10.297, -10.302], [6.367, 10.295, -10.275], [1.521, 6.185, -10.12], [2.059, 0.007, -9.041], [6.238, 12.516, -8.979], [6.249, 4.216, -8.883], [2.179, 8.283, -8.786], [2.033, 4.077, -8.818], [6.325, 8.297, -8.751], [4.136, 12.531, -7.47], [4.158, 4.177, -7.413], [4.232, 8.339, -7.301], [-0.008, 12.526, -7.469], [-0.042, 4.142, -7.337], [0.077, 8.391, -7.303], [4.174, 2.069, -5.943], [4.177, 6.235, -5.888], [4.172, 10.474, -5.921], [-0.007, 2.038, -5.912], [0.003, 6.262, -5.896], [0.007, 10.494, -5.904], [6.262, 10.436, -4.428], [6.262, 2.087, -4.428], [6.262, 6.262, -4.428], [2.087, 10.436, -4.428], [2.087, 2.087, -4.428], [2.087, 6.262, -4.428], [6.262, 0.0, -2.952], [6.262, 4.174, -2.952], [6.262, 8.349, -2.952], [2.087, 0.0, -2.952], [2.087, 4.174, -2.952], [2.087, 8.349, -2.952], [0.0, 8.349, -1.476], [0.0, 12.524, -1.476], [0.0, 4.174, -1.476], [4.174, 8.349, -1.476], [4.174, 12.524, -1.476], [4.174, 4.174, -1.476], [0.0, 10.436, 0.0], [0.0, 2.087, 0.0], [0.0, 6.262, 0.0], [4.174, 10.436, 0.0], [4.174, 2.087, 0.0], [4.174, 6.262, 0.0], [2.087, 6.262, 1.476], [2.087, 10.436, 1.476], [2.087, 2.087, 1.476], [6.262, 6.262, 1.476], [6.262, 10.436, 1.476], [6.262, 2.087, 1.476], [2.087, 8.349, 2.952], [2.087, 0.0, 2.952], [2.087, 4.174, 2.952], [6.262, 8.349, 2.952], [6.262, 0.0, 2.952], [6.262, 4.174, 2.952], [4.174, 4.174, 4.428], [4.174, 8.349, 4.428], [4.174, 12.524, 4.428], [0.0, 4.174, 4.428], [0.0, 8.349, 4.428], [0.0, 0.0, 4.428], [4.212, 6.262, 5.87], [4.142, 10.453, 5.953], [4.208, 2.07, 5.946], [-0.018, 6.257, 5.901], [0.02, 10.453, 5.936], [-0.037, 2.07, 5.965], [6.247, 2.058, 7.496], [6.25, 6.221, 7.365], [6.261, 10.483, 7.34], [2.097, 2.024, 7.354], [2.121, 6.274, 7.253], [2.067, 10.501, 7.465], [1.992, 4.175, 8.722], [2.11, 8.306, 8.769], [6.141, 4.19, 8.964], [6.333, 8.37, 8.874], [2.079, 0.068, 8.993], [6.274, 12.468, 9.108], [0.126, 7.463, 10.153], [8.371, 4.648, 10.233], [4.135, 8.116, 10.246], [3.894, 4.277, 10.304], [4.08, 0.013, 10.639], [0.106, 0.37, 10.665], [6.668, 10.325, 10.764], [4.437, 10.062, 11.917], [8.181, 2.65, 11.943], [4.107, 2.294, 12.028], [4.099, 6.285, 12.061], [8.348, 9.013, 12.167], [2.132, 11.001, 12.31], [6.121, 4.426, 12.33], [8.026, 11.824, 13.116], [6.113, 7.8, 13.346], [1.867, 1.528, 13.38], [1.741, 7.482, 13.398], [6.132, 1.401, 13.486], [7.977, 5.88, 13.489], [3.88, 9.646, 14.36], [4.004, 3.367, 14.438], [8.13, 3.349, 14.469], [8.166, 9.554, 14.63], [6.028, 11.419, 15.053], [1.863, 11.525, 15.081], [1.876, 5.12, 15.111], [6.005, 5.184, 15.172], [3.919, 7.007, 15.511], [3.99, 0.723, 15.596], [8.111, 0.771, 15.659], [8.124, 7.035, 15.827], [1.9, 2.54, 16.281], [1.923, 8.826, 16.322], [6.031, 2.572, 16.352], [5.955, 8.815, 16.29], [8.132, 4.436, 17.132], [8.122, 10.741, 17.097], [3.946, 4.507, 17.051], [3.938, 10.738, 17.053], [1.872, 0.11, 17.735], [1.862, 6.348, 17.742], [6.019, 0.104, 17.782], [6.03, 6.352, 17.75], [8.099, 1.902, 18.431], [8.14, 8.169, 18.431], [3.971, 1.955, 18.436], [3.927, 8.16, 18.411], [1.866, 3.781, 19.04], [1.862, 10.048, 19.057], [6.015, 3.785, 19.118], [6.026, 10.004, 18.98], [8.112, 5.613, 19.819], [8.118, 11.892, 19.752], [3.935, 5.604, 19.795], [3.951, 11.904, 19.725], [6.035, 7.477, 20.399], [6.014, 1.315, 20.586], [1.866, 7.455, 20.446], [1.893, 1.249, 20.4], [8.151, 3.104, 21.111], [8.18, 9.355, 21.114], [3.9, 3.186, 21.29], [3.862, 9.368, 21.091]]}, "structure_relaxed_in_r2scan": {"lattice_angstrom": [[8.349, 0.0, 0.0], [0.0, 12.523, 0.0], [-2.545, -0.312, 37.448]], "species": ["Ag", "Ag", "Ag", "Ag", "Ag", "Ag", "Ag", "Ag", "Ag", "Ag", "Ag", "P", "Sc", "Sc", "P", "Sc", "Ag", "Sc", "Sc", "P", "Ag", "Ag", "P", "P", "P", "In", "In", "In", "In", "In", "In", "P", "P", "P", "P", "P", "P", "In", "In", "In", "In", "In", "In", "P", "P", "P", "P", "P", "P", "In", "In", "In", "In", "In", "In", "P", "P", "P", "P", "P", "P", "In", "In", "In", "In", "In", "In", "P", "P", "P", "P", "P", "P", "In", "In", "In", "In", "In", "In", "P", "P", "P", "P", "P", "P", "In", "In", "In", "In", "In", "In", "P", "P", "P", "P", "P", "P", "In", "In", "In", "In", "In", "In", "P", "P", "P", "P", "P", "P", "In", "In", "In", "In", "In", "In", "Sc", "P", "P", "P", "P", "P", "Ag", "Sc", "Ag", "Sc", "Sc", "Sc", "Sc", "P", "Ag", "Ag", "Ag", "Ag", "Ag", "Ag", "Ag", "Ag", "Ag", "Ag", "Ag", "Ag", "Ag", "Ag", "Ag", "Ag", "Sc", "Sc", "Sc", "Sc", "Ag", "Ag", "Ag", "Ag", "Ag", "Ag", "Ag", "Ag", "Ag", "Ag", "Ag", "Ag", "Ag", "Ag", "Ag", "Ag", "Sc", "Sc", "Sc", "Sc", "Ag", "Ag", "Ag", "Ag"], "cartesian_positions_angstrom": [[0.209, 11.42, -15.908], [0.241, 5.236, -15.587], [4.33, 5.248, -15.575], [4.4, 11.572, -15.603], [2.328, 0.907, -15.058], [6.472, 0.895, -15.015], [6.409, 7.026, -14.927], [2.335, 7.102, -14.878], [0.16, 8.908, -14.555], [4.378, 2.627, -14.43], [4.392, 9.038, -14.38], [0.295, 0.225, -13.737], [2.022, 10.839, -13.526], [6.742, 10.923, -13.487], [7.808, 4.518, -13.289], [1.992, 3.883, -13.328], [4.401, 0.278, -12.912], [5.277, 4.786, -12.76], [0.207, 6.876, -12.65], [2.819, 6.185, -12.473], [7.965, 2.176, -12.446], [5.138, 7.531, -12.237], [4.325, 10.371, -12.041], [0.126, 9.59, -11.924], [3.98, 2.612, -11.872], [1.69, 2.148, -10.548], [6.199, 2.156, -10.422], [6.803, 6.304, -10.313], [2.181, 10.282, -10.322], [6.359, 10.309, -10.294], [1.527, 6.166, -10.128], [2.057, 0.003, -9.044], [6.237, 12.518, -8.962], [6.239, 4.215, -8.862], [2.178, 8.279, -8.779], [2.021, 4.068, -8.799], [6.327, 8.317, -8.743], [4.131, 12.521, -7.472], [4.149, 4.171, -7.408], [4.235, 8.336, -7.303], [-0.002, 12.53, -7.476], [-0.05, 4.144, -7.337], [0.078, 8.407, -7.312], [4.174, 2.065, -5.93], [4.176, 6.233, -5.875], [4.172, 10.47, -5.904], [-0.007, 2.041, -5.897], [0.001, 6.268, -5.889], [0.009, 10.503, -5.89], [6.262, 10.436, -4.428], [6.262, 2.087, -4.428], [6.262, 6.262, -4.428], [2.087, 10.436, -4.428], [2.087, 2.087, -4.428], [2.087, 6.262, -4.428], [6.262, 0.0, -2.952], [6.262, 4.174, -2.952], [6.262, 8.349, -2.952], [2.087, 0.0, -2.952], [2.087, 4.174, -2.952], [2.087, 8.349, -2.952], [0.0, 8.349, -1.476], [0.0, 12.524, -1.476], [0.0, 4.174, -1.476], [4.174, 8.349, -1.476], [4.174, 12.524, -1.476], [4.174, 4.174, -1.476], [0.0, 10.436, 0.0], [0.0, 2.087, 0.0], [0.0, 6.262, 0.0], [4.174, 10.436, 0.0], [4.174, 2.087, 0.0], [4.174, 6.262, 0.0], [2.087, 6.262, 1.476], [2.087, 10.436, 1.476], [2.087, 2.087, 1.476], [6.262, 6.262, 1.476], [6.262, 10.436, 1.476], [6.262, 2.087, 1.476], [2.087, 8.349, 2.952], [2.087, 0.0, 2.952], [2.087, 4.174, 2.952], [6.262, 8.349, 2.952], [6.262, 0.0, 2.952], [6.262, 4.174, 2.952], [4.174, 4.174, 4.428], [4.174, 8.349, 4.428], [4.174, 12.524, 4.428], [0.0, 4.174, 4.428], [0.0, 8.349, 4.428], [0.0, 0.0, 4.428], [4.219, 6.259, 5.866], [4.126, 10.45, 5.928], [4.207, 2.08, 5.929], [-0.021, 6.255, 5.9], [0.009, 10.452, 5.913], [-0.048, 2.08, 5.952], [6.24, 2.079, 7.52], [6.248, 6.203, 7.399], [6.246, 10.506, 7.327], [2.094, 2.013, 7.35], [2.126, 6.287, 7.267], [2.051, 10.519, 7.459], [2.01, 4.178, 8.717], [2.103, 8.331, 8.757], [6.144, 4.195, 9.011], [6.331, 8.38, 8.823], [2.051, 0.068, 8.989], [6.23, 12.47, 9.063], [0.102, 7.491, 10.149], [8.416, 4.65, 10.267], [4.15, 8.16, 10.233], [3.872, 4.298, 10.357], [4.044, -0.006, 10.677], [0.06, 0.351, 10.673], [6.617, 10.348, 10.735], [4.446, 10.078, 11.933], [8.192, 2.621, 11.946], [4.113, 2.286, 12.065], [4.083, 6.368, 12.058], [8.328, 9.058, 12.155], [2.148, 11.033, 12.331], [6.12, 4.428, 12.29], [8.002, 11.826, 13.104], [6.129, 7.773, 13.381], [1.904, 1.493, 13.395], [1.735, 7.478, 13.366], [6.121, 1.386, 13.496], [7.979, 5.83, 13.456], [3.885, 9.593, 14.361], [4.032, 3.346, 14.447], [8.135, 3.343, 14.445], [8.189, 9.544, 14.617], [6.019, 11.386, 15.058], [1.882, 11.496, 15.084], [1.902, 5.098, 15.092], [6.005, 5.179, 15.156], [3.926, 6.996, 15.53], [3.992, 0.716, 15.568], [8.127, 0.747, 15.636], [8.134, 7.023, 15.802], [1.901, 2.531, 16.293], [1.926, 8.818, 16.326], [6.049, 2.559, 16.367], [5.975, 8.81, 16.3], [8.139, 4.43, 17.115], [8.136, 10.722, 17.098], [3.964, 4.488, 17.06], [3.937, 10.724, 17.052], [1.881, 0.104, 17.727], [1.872, 6.348, 17.735], [6.023, 0.096, 17.776], [6.038, 6.353, 17.745], [8.108, 1.895, 18.446], [8.15, 8.161, 18.464], [3.974, 1.94, 18.439], [3.936, 8.15, 18.444], [1.865, 3.781, 19.019], [1.872, 10.042, 19.046], [6.026, 3.781, 19.108], [6.031, 9.991, 18.969], [8.114, 5.609, 19.82], [8.122, 11.868, 19.756], [3.94, 5.598, 19.802], [3.949, 11.89, 19.733], [6.037, 7.475, 20.421], [6.019, 1.33, 20.588], [1.866, 7.466, 20.452], [1.88, 1.26, 20.403], [8.132, 3.138, 21.134], [8.173, 9.351, 21.14], [3.891, 3.174, 21.255], [3.875, 9.365, 21.12]]}}, {"contact_face": "(001)", "contact_strains_percent": [-0.0, -0.1], "area_angstrom2": 87.1, "formula": "Ag48In40P45Sc17", "electron_barrier_eV": 0.28, "hole_barrier_eV": 1.06, "interface_energy_J_per_m2": 0.29, "rough_electron_barriers_at_the_semiconductors_upper_and_lower_faces_from_the_field_in_its_middle_eV": [0.52, 0.03], "k_mesh": [4, 4, 1], "largest_force_eV_per_angstrom": 0.071, "relaxation_settled": true, "thickest_mixed_layer_angstrom": 5.1, "contact_atoms": 65, "contact_atoms_over_3.6_angstrom_from_the_semiconductors": 29, "structure_from_the_learned_potential": {"lattice_angstrom": [[4.174, 8.349, 0.0], [-8.349, 4.174, 0.0], [-2.646, -3.33, 38.746]], "species": ["Ag", "Ag", "Ag", "Ag", "Ag", "Ag", "Ag", "Ag", "Sc", "Sc", "Ag", "Ag", "Sc", "P", "P", "Ag", "Sc", "Sc", "P", "P", "P", "Sc", "In", "In", "In", "In", "In", "P", "P", "P", "P", "P", "In", "In", "In", "In", "In", "P", "P", "P", "P", "P", "In", "In", "In", "In", "In", "P", "P", "P", "P", "P", "In", "In", "In", "In", "In", "P", "P", "P", "P", "P", "In", "In", "In", "In", "In", "P", "P", "P", "P", "P", "In", "In", "In", "In", "In", "P", "P", "P", "P", "P", "In", "In", "In", "In", "In", "P", "P", "P", "P", "P", "In", "Ag", "In", "In", "In", "In", "P", "P", "Ag", "Ag", "P", "Sc", "Sc", "Sc", "Ag", "Ag", "Ag", "P", "Sc", "P", "Ag", "Sc", "Ag", "Ag", "Ag", "Ag", "Ag", "Ag", "Ag", "Ag", "Sc", "Sc", "Ag", "Ag", "Ag", "Ag", "Ag", "Ag", "Ag", "Ag", "Sc", "Sc", "Ag", "Ag", "Ag", "Ag", "Ag", "Ag", "Ag", "Ag", "Sc", "Sc", "Ag", "Ag", "Ag", "Ag", "Ag", "Ag"], "cartesian_positions_angstrom": [[-4.754, 11.026, -15.272], [0.654, 7.446, -15.251], [-2.645, 5.01, -15.15], [0.266, 4.566, -15.206], [-0.215, 1.502, -15.175], [-2.307, 7.796, -15.173], [-1.942, 10.643, -15.109], [-5.652, 5.084, -15.104], [-5.3, 7.95, -14.849], [-3.256, 2.164, -14.335], [2.048, 6.026, -13.208], [-3.593, 9.335, -13.052], [-7.508, 3.871, -13.03], [-1.503, 0.796, -12.979], [-2.472, 4.098, -12.838], [-3.462, 6.587, -12.824], [-0.746, 7.753, -12.781], [-0.03, 3.32, -12.704], [-5.985, 6.032, -12.631], [-1.195, 10.392, -12.464], [0.236, 5.724, -11.525], [-4.442, 4.185, -11.274], [-2.133, 6.331, -10.396], [-1.47, 1.959, -10.418], [2.496, 6.173, -10.311], [-2.849, 10.291, -10.3], [-6.892, 6.399, -10.168], [-6.23, 4.143, -9.023], [-2.249, 4.108, -9.039], [2.147, 8.326, -8.922], [-2.079, 8.358, -8.819], [-6.197, 8.357, -8.731], [0.052, 8.388, -7.422], [-4.194, 4.146, -7.385], [-4.124, 8.287, -7.278], [0.012, 0.009, -7.379], [-0.086, 4.229, -7.443], [-4.172, 2.082, -5.91], [-4.173, 6.19, -5.879], [-4.16, 10.442, -5.908], [-0.001, 2.126, -5.949], [-0.016, 6.292, -5.945], [2.087, 6.262, -4.428], [-2.087, 2.087, -4.428], [-2.087, 6.262, -4.428], [-2.087, 10.436, -4.428], [-6.262, 6.262, -4.428], [2.087, 8.349, -2.952], [-2.087, 4.174, -2.952], [-2.087, 8.349, -2.952], [-6.262, 4.174, -2.952], [2.087, 4.174, -2.952], [-4.174, 8.349, -1.476], [0.0, 0.0, -1.476], [0.0, 4.174, -1.476], [0.0, 8.349, -1.476], [-4.174, 4.174, -1.476], [-4.174, 10.436, 0.0], [0.0, 2.087, 0.0], [0.0, 6.262, 0.0], [-4.174, 2.087, 0.0], [-4.174, 6.262, 0.0], [-2.087, 6.262, 1.476], [-2.087, 10.436, 1.476], [-6.262, 6.262, 1.476], [2.087, 6.262, 1.476], [-2.087, 2.087, 1.476], [-2.087, 8.349, 2.952], [-6.262, 4.174, 2.952], [2.087, 4.174, 2.952], [2.087, 8.349, 2.952], [-2.087, 4.174, 2.952], [0.0, 4.174, 4.428], [0.0, 8.349, 4.428], [-4.174, 4.174, 4.428], [-4.174, 8.349, 4.428], [0.0, 0.0, 4.428], [0.022, 6.266, 5.891], [-4.186, 2.081, 5.906], [-4.156, 6.264, 5.918], [-4.179, 10.424, 5.934], [-0.028, 2.094, 5.884], [-6.291, 6.278, 7.33], [2.07, 6.298, 7.419], [-2.108, 2.038, 7.386], [-2.038, 6.316, 7.38], [-2.074, 10.403, 7.418], [2.024, 8.341, 8.901], [-2.046, 4.186, 8.809], [-6.235, 4.21, 8.823], [-2.065, 8.33, 8.946], [1.987, 4.159, 8.894], [4.134, 8.407, 10.221], [0.02, 8.813, 10.244], [-4.113, 4.634, 10.215], [-4.223, 8.226, 10.266], [-0.08, 3.591, 10.322], [-1.459, 6.851, 11.665], [-4.303, 2.584, 11.739], [-4.251, 10.337, 11.941], [0.366, 1.733, 12.312], [-4.169, 6.351, 12.372], [-0.371, 4.685, 12.848], [-6.356, 3.321, 12.975], [-2.19, 2.763, 13.072], [2.292, 4.704, 13.257], [0.05, 8.817, 13.126], [2.83, 8.021, 13.326], [-2.766, 8.616, 13.437], [-6.092, 6.06, 13.892], [-0.684, 6.652, 14.817], [1.76, 6.098, 15.415], [-3.971, 10.36, 15.271], [-7.886, 4.953, 15.406], [-4.796, 4.368, 15.4], [0.775, 3.6, 15.521], [-4.289, 7.271, 15.363], [1.666, 9.451, 15.424], [-1.161, 9.901, 15.403], [-2.021, 4.031, 15.562], [-6.135, 6.108, 17.471], [0.067, 8.156, 17.433], [-5.693, 9.017, 17.475], [-3.697, 2.748, 17.515], [-2.453, 11.537, 17.397], [-0.338, 5.317, 17.541], [-2.768, 8.561, 17.336], [-0.779, 2.322, 17.506], [-3.189, 5.73, 17.456], [2.974, 7.767, 17.451], [-4.048, 10.239, 19.485], [-1.991, 4.048, 19.538], [-7.87, 4.798, 19.489], [-1.56, 6.991, 19.551], [-4.455, 7.337, 19.51], [1.708, 9.404, 19.544], [-4.928, 4.465, 19.492], [1.361, 6.537, 19.546], [-1.218, 9.873, 19.524], [0.928, 3.592, 19.513], [-6.197, 6.027, 21.527], [0.049, 8.204, 21.68], [-5.708, 8.983, 21.516], [-3.704, 2.838, 21.49], [-2.508, 11.507, 21.604], [-0.319, 5.316, 21.554], [-2.776, 8.576, 21.701], [-0.726, 2.325, 21.521], [-3.222, 5.777, 21.632], [2.986, 7.754, 21.626]]}, "structure_relaxed_in_r2scan": {"lattice_angstrom": [[4.174, 8.349, 0.0], [-8.349, 4.174, 0.0], [-2.664, -3.33, 38.741]], "species": ["Ag", "Ag", "Ag", "Ag", "Ag", "Ag", "Ag", "Ag", "Sc", "Sc", "Ag", "Ag", "Sc", "P", "P", "Ag", "Sc", "Sc", "P", "P", "P", "Sc", "In", "In", "In", "In", "In", "P", "P", "P", "P", "P", "In", "In", "In", "In", "In", "P", "P", "P", "P", "P", "In", "In", "In", "In", "In", "P", "P", "P", "P", "P", "In", "In", "In", "In", "In", "P", "P", "P", "P", "P", "In", "In", "In", "In", "In", "P", "P", "P", "P", "P", "In", "In", "In", "In", "In", "P", "P", "P", "P", "P", "In", "In", "In", "In", "In", "P", "P", "P", "P", "P", "In", "Ag", "In", "In", "In", "In", "P", "P", "Ag", "Ag", "P", "Sc", "Sc", "Sc", "Ag", "Ag", "Ag", "P", "Sc", "P", "Ag", "Sc", "Ag", "Ag", "Ag", "Ag", "Ag", "Ag", "Ag", "Ag", "Sc", "Sc", "Ag", "Ag", "Ag", "Ag", "Ag", "Ag", "Ag", "Ag", "Sc", "Sc", "Ag", "Ag", "Ag", "Ag", "Ag", "Ag", "Ag", "Ag", "Sc", "Sc", "Ag", "Ag", "Ag", "Ag", "Ag", "Ag"], "cartesian_positions_angstrom": [[-4.74, 11.001, -15.281], [0.66, 7.454, -15.24], [-2.579, 4.971, -15.105], [0.324, 4.552, -15.243], [-0.22, 1.502, -15.202], [-2.273, 7.776, -15.165], [-1.909, 10.641, -15.14], [-5.634, 5.081, -15.113], [-5.275, 7.941, -14.917], [-3.248, 2.155, -14.343], [2.048, 5.984, -13.226], [-3.567, 9.317, -13.104], [-7.482, 3.897, -13.087], [-1.525, 0.729, -13.028], [-2.473, 4.02, -12.747], [-3.449, 6.56, -12.823], [-0.764, 7.793, -12.737], [0.002, 3.338, -12.713], [-5.981, 6.033, -12.584], [-1.224, 10.422, -12.434], [0.245, 5.739, -11.529], [-4.488, 4.185, -11.235], [-2.121, 6.307, -10.38], [-1.484, 1.988, -10.47], [2.469, 6.202, -10.286], [-2.895, 10.288, -10.305], [-6.896, 6.402, -10.156], [-6.25, 4.146, -9.005], [-2.23, 4.112, -8.994], [2.119, 8.362, -8.923], [-2.1, 8.356, -8.812], [-6.211, 8.366, -8.72], [0.037, 8.398, -7.424], [-4.199, 4.147, -7.39], [-4.134, 8.281, -7.278], [-0.013, 0.012, -7.388], [-0.086, 4.239, -7.433], [-4.177, 2.089, -5.9], [-4.176, 6.194, -5.869], [-4.164, 10.442, -5.904], [-0.002, 2.122, -5.939], [-0.016, 6.303, -5.93], [2.087, 6.262, -4.428], [-2.087, 2.087, -4.428], [-2.087, 6.262, -4.428], [-2.087, 10.436, -4.428], [-6.262, 6.262, -4.428], [2.087, 8.349, -2.952], [-2.087, 4.174, -2.952], [-2.087, 8.349, -2.952], [-6.262, 4.174, -2.952], [2.087, 4.174, -2.952], [-4.174, 8.349, -1.476], [0.0, 0.0, -1.476], [0.0, 4.174, -1.476], [0.0, 8.349, -1.476], [-4.174, 4.174, -1.476], [-4.174, 10.436, 0.0], [0.0, 2.087, 0.0], [0.0, 6.262, 0.0], [-4.174, 2.087, 0.0], [-4.174, 6.262, 0.0], [-2.087, 6.262, 1.476], [-2.087, 10.436, 1.476], [-6.262, 6.262, 1.476], [2.087, 6.262, 1.476], [-2.087, 2.087, 1.476], [-2.087, 8.349, 2.952], [-6.262, 4.174, 2.952], [2.087, 4.174, 2.952], [2.087, 8.349, 2.952], [-2.087, 4.174, 2.952], [0.0, 4.174, 4.428], [0.0, 8.349, 4.428], [-4.174, 4.174, 4.428], [-4.174, 8.349, 4.428], [0.0, 0.0, 4.428], [0.011, 6.267, 5.884], [-4.202, 2.082, 5.898], [-4.168, 6.264, 5.915], [-4.204, 10.43, 5.913], [-0.041, 2.095, 5.88], [-6.304, 6.284, 7.337], [2.058, 6.29, 7.422], [-2.125, 2.044, 7.387], [-2.046, 6.326, 7.382], [-2.11, 10.412, 7.397], [1.972, 8.344, 8.895], [-2.079, 4.2, 8.809], [-6.293, 4.201, 8.806], [-2.068, 8.358, 8.92], [1.984, 4.159, 8.902], [4.079, 8.35, 10.225], [-0.015, 8.799, 10.273], [-4.183, 4.598, 10.207], [-4.208, 8.213, 10.271], [-0.103, 3.587, 10.318], [-1.367, 6.816, 11.742], [-4.267, 2.551, 11.735], [-4.241, 10.334, 11.914], [0.397, 1.717, 12.256], [-4.147, 6.318, 12.343], [-0.34, 4.637, 12.929], [-6.347, 3.277, 12.974], [-2.158, 2.737, 13.07], [2.338, 4.672, 13.27], [0.08, 8.792, 13.166], [2.873, 7.995, 13.324], [-2.762, 8.56, 13.461], [-6.106, 6.089, 13.872], [-0.712, 6.674, 14.919], [1.796, 6.167, 15.366], [-3.962, 10.343, 15.291], [-7.854, 4.966, 15.418], [-4.786, 4.382, 15.374], [0.831, 3.628, 15.583], [-4.3, 7.286, 15.384], [1.685, 9.436, 15.44], [-1.166, 9.908, 15.4], [-1.987, 4.012, 15.537], [-6.132, 6.102, 17.495], [0.06, 8.173, 17.455], [-5.688, 9.044, 17.459], [-3.668, 2.773, 17.503], [-2.421, 11.565, 17.394], [-0.345, 5.311, 17.562], [-2.76, 8.568, 17.353], [-0.775, 2.313, 17.52], [-3.179, 5.726, 17.431], [2.993, 7.774, 17.457], [-4.029, 10.232, 19.464], [-1.996, 4.055, 19.543], [-7.854, 4.791, 19.498], [-1.562, 6.998, 19.565], [-4.454, 7.344, 19.5], [1.712, 9.418, 19.536], [-4.905, 4.463, 19.478], [1.368, 6.531, 19.534], [-1.197, 9.893, 19.528], [0.951, 3.589, 19.498], [-6.194, 6.006, 21.526], [0.078, 8.21, 21.662], [-5.699, 8.981, 21.497], [-3.689, 2.859, 21.488], [-2.471, 11.501, 21.61], [-0.319, 5.297, 21.542], [-2.749, 8.586, 21.698], [-0.718, 2.328, 21.494], [-3.22, 5.775, 21.627], [3.017, 7.746, 21.594]]}}, {"contact_face": "(001)", "contact_strains_percent": [-0.0, -0.1], "area_angstrom2": 87.1, "formula": "Ag53In40P45Sc18", "electron_barrier_eV": -0.16, "hole_barrier_eV": 1.49, "interface_energy_J_per_m2": 0.36, "rough_electron_barriers_at_the_semiconductors_upper_and_lower_faces_from_the_field_in_its_middle_eV": [-0.23, -0.08], "k_mesh": [4, 4, 1], "largest_force_eV_per_angstrom": 0.065, "relaxation_settled": true, "thickest_mixed_layer_angstrom": 0.3, "contact_atoms": 71, "contact_atoms_over_3.6_angstrom_from_the_semiconductors": 50, "structure_from_the_learned_potential": {"lattice_angstrom": [[-8.349, -4.174, 0.0], [4.174, -8.349, 0.0], [-0.061, 4.061, 39.808]], "species": ["Sc", "Sc", "Ag", "Ag", "Ag", "Ag", "Ag", "Ag", "Ag", "Ag", "Ag", "Ag", "Ag", "Ag", "Ag", "Ag", "Sc", "Sc", "Sc", "Sc", "P", "P", "P", "P", "P", "In", "In", "In", "In", "In", "P", "P", "P", "P", "P", "In", "In", "In", "In", "In", "P", "P", "P", "P", "P", "In", "In", "In", "In", "In", "P", "P", "P", "P", "P", "In", "In", "In", "In", "In", "P", "P", "P", "P", "P", "In", "In", "In", "In", "In", "P", "P", "P", "P", "P", "In", "In", "In", "In", "In", "P", "P", "P", "P", "P", "In", "In", "In", "In", "In", "P", "P", "P", "P", "P", "In", "In", "In", "In", "In", "Sc", "P", "P", "P", "P", "P", "Sc", "Sc", "Ag", "Ag", "Ag", "Ag", "Sc", "Ag", "Ag", "Ag", "Ag", "Ag", "Ag", "Ag", "Ag", "Ag", "Ag", "Ag", "Sc", "Sc", "Ag", "Ag", "Sc", "Sc", "Ag", "Ag", "Ag", "Ag", "Ag", "Ag", "Ag", "Ag", "Sc", "Sc", "Ag", "Ag", "Ag", "Ag", "Ag", "Ag", "Ag", "Ag", "Sc", "Sc", "Ag", "Ag", "Ag", "Ag", "Ag", "Ag"], "cartesian_positions_angstrom": [[-2.085, -4.189, -15.872], [-4.175, -10.452, -15.841], [-4.178, -6.294, -15.764], [0.003, -2.083, -15.76], [-4.216, -2.159, -15.721], [0.039, -6.217, -15.718], [2.058, -8.29, -15.64], [-2.06, -8.44, -15.637], [2.082, -4.144, -15.621], [-6.259, -4.23, -15.621], [-2.109, -2.131, -13.797], [-2.07, -6.249, -13.798], [-4.009, -8.364, -13.587], [4.008, -8.363, -13.591], [-0.169, -4.184, -13.572], [-4.009, -4.195, -13.575], [0.002, -8.361, -13.591], [-6.26, -6.274, -13.553], [-2.113, -10.698, -13.414], [2.117, -6.024, -13.41], [0.04, -2.107, -11.981], [-4.216, -6.264, -11.979], [-0.089, -10.346, -11.89], [0.091, -6.37, -11.891], [-4.174, -10.449, -11.866], [-2.066, -2.094, -10.437], [-2.108, -6.258, -10.437], [-6.264, -6.263, -10.335], [-2.092, -10.41, -10.206], [2.093, -6.29, -10.205], [-2.086, -4.177, -8.955], [-2.105, -8.281, -8.86], [2.107, -8.42, -8.861], [-6.269, -4.195, -8.842], [-6.253, -8.332, -8.841], [-0.001, -8.35, -7.38], [-0.026, -4.181, -7.401], [-4.171, -12.545, -7.348], [-4.179, -8.329, -7.347], [-4.15, -4.17, -7.402], [-0.0, -6.262, -5.927], [-0.003, -2.114, -5.911], [-4.173, -10.438, -5.917], [-4.169, -6.239, -5.911], [0.002, -10.441, -5.927], [-2.087, -2.087, -4.428], [2.087, -6.262, -4.428], [-6.262, -6.262, -4.428], [-2.087, -10.436, -4.428], [-2.087, -6.262, -4.428], [2.087, -8.349, -2.952], [-6.262, -8.349, -2.952], [-6.262, -4.174, -2.952], [-2.087, -8.349, -2.952], [-2.087, -4.174, -2.952], [0.0, -4.174, -1.476], [-4.174, -12.524, -1.476], [-4.174, -8.349, -1.476], [-4.174, -4.174, -1.476], [0.0, -8.349, -1.476], [0.0, -2.087, 0.0], [-4.174, -10.436, 0.0], [-4.174, -6.262, 0.0], [0.0, -10.436, 0.0], [0.0, -6.262, 0.0], [2.087, -6.262, 1.476], [-6.262, -6.262, 1.476], [-2.087, -10.436, 1.476], [-2.087, -6.262, 1.476], [-2.087, -2.087, 1.476], [-6.262, -8.349, 2.952], [-6.262, -4.174, 2.952], [-2.087, -8.349, 2.952], [-2.087, -4.174, 2.952], [2.087, -8.349, 2.952], [0.0, 0.0, 4.428], [-4.174, -8.349, 4.428], [-4.174, -4.174, 4.428], [0.0, -8.349, 4.428], [0.0, -4.174, 4.428], [-4.189, -10.429, 5.947], [-4.221, -6.276, 5.924], [-0.003, -10.435, 5.905], [0.076, -6.253, 5.923], [-0.013, -2.093, 5.932], [-6.301, -6.276, 7.422], [-2.082, -10.48, 7.361], [-2.069, -6.256, 7.252], [-2.108, -2.002, 7.372], [2.118, -6.277, 7.484], [-2.33, -4.175, 8.715], [-1.768, -8.321, 8.748], [-6.409, -4.185, 8.897], [2.146, -8.368, 9.01], [-6.245, -8.34, 8.991], [-3.745, -8.312, 10.165], [-0.372, -4.214, 10.183], [-4.339, -4.227, 10.303], [0.114, -8.338, 10.533], [-0.007, -0.034, 10.589], [-6.181, -8.383, 11.667], [-4.222, -10.226, 11.896], [-4.284, -6.347, 11.889], [0.1, -6.106, 11.932], [0.049, -2.348, 11.96], [-0.185, -10.527, 11.97], [-4.032, -4.271, 13.456], [-2.252, -10.411, 13.623], [-2.117, -2.025, 13.651], [-2.148, -6.522, 13.655], [2.095, -6.497, 13.744], [-6.293, -6.291, 13.762], [-0.195, -4.278, 13.795], [-0.044, -0.117, 13.837], [0.024, -8.421, 13.849], [-4.312, -8.43, 13.966], [-6.23, -4.233, 15.681], [-2.208, -4.289, 15.751], [1.937, -4.32, 15.795], [-4.208, -2.218, 15.795], [-2.127, -8.48, 15.807], [-0.094, -6.392, 15.857], [-0.062, -2.192, 15.872], [-4.243, -10.573, 15.881], [-4.241, -6.408, 15.914], [2.032, -8.475, 15.961], [-2.145, -6.397, 17.915], [-0.02, -0.134, 17.908], [-2.124, -10.573, 17.87], [-0.075, -4.302, 17.907], [2.019, -6.364, 17.928], [-4.222, -4.297, 17.887], [-4.261, -8.486, 17.9], [-2.161, -2.238, 17.923], [-0.083, -8.47, 17.921], [-6.334, -6.368, 17.893], [2.011, -4.281, 19.966], [-4.232, -2.219, 19.95], [2.03, -8.478, 19.963], [-4.24, -6.39, 19.955], [-2.164, -8.482, 19.949], [-0.061, -2.219, 19.968], [-0.064, -6.382, 19.974], [-6.306, -4.298, 19.947], [-4.235, -10.562, 19.945], [-2.145, -4.319, 19.971], [-2.145, -6.424, 22.024], [-0.035, -0.125, 21.988], [-2.148, -10.565, 21.993], [-0.062, -4.302, 22.062], [2.025, -6.346, 22.014], [-4.221, -4.289, 22.005], [-4.254, -8.489, 22.001], [-2.147, -2.255, 22.016], [-0.088, -8.479, 21.99], [-6.332, -6.355, 22.027]]}, "structure_relaxed_in_r2scan": {"lattice_angstrom": [[-8.349, -4.174, 0.0], [4.174, -8.349, 0.0], [-0.063, 4.057, 39.759]], "species": ["Sc", "Sc", "Ag", "Ag", "Ag", "Ag", "Ag", "Ag", "Ag", "Ag", "Ag", "Ag", "Ag", "Ag", "Ag", "Ag", "Sc", "Sc", "Sc", "Sc", "P", "P", "P", "P", "P", "In", "In", "In", "In", "In", "P", "P", "P", "P", "P", "In", "In", "In", "In", "In", "P", "P", "P", "P", "P", "In", "In", "In", "In", "In", "P", "P", "P", "P", "P", "In", "In", "In", "In", "In", "P", "P", "P", "P", "P", "In", "In", "In", "In", "In", "P", "P", "P", "P", "P", "In", "In", "In", "In", "In", "P", "P", "P", "P", "P", "In", "In", "In", "In", "In", "P", "P", "P", "P", "P", "In", "In", "In", "In", "In", "Sc", "P", "P", "P", "P", "P", "Sc", "Sc", "Ag", "Ag", "Ag", "Ag", "Sc", "Ag", "Ag", "Ag", "Ag", "Ag", "Ag", "Ag", "Ag", "Ag", "Ag", "Ag", "Sc", "Sc", "Ag", "Ag", "Sc", "Sc", "Ag", "Ag", "Ag", "Ag", "Ag", "Ag", "Ag", "Ag", "Sc", "Sc", "Ag", "Ag", "Ag", "Ag", "Ag", "Ag", "Ag", "Ag", "Sc", "Sc", "Ag", "Ag", "Ag", "Ag", "Ag", "Ag"], "cartesian_positions_angstrom": [[-2.086, -4.183, -15.897], [-4.178, -10.448, -15.851], [-4.212, -6.274, -15.772], [0.036, -2.094, -15.775], [-4.238, -2.158, -15.721], [0.062, -6.207, -15.718], [2.064, -8.284, -15.621], [-2.067, -8.436, -15.618], [2.102, -4.146, -15.585], [-6.281, -4.221, -15.59], [-2.104, -2.134, -13.813], [-2.071, -6.234, -13.811], [-4.01, -8.34, -13.554], [4.008, -8.375, -13.556], [-0.171, -4.18, -13.527], [-4.005, -4.187, -13.53], [0.001, -8.358, -13.625], [-6.264, -6.269, -13.574], [-2.184, -10.676, -13.374], [2.183, -6.042, -13.371], [0.035, -2.102, -11.985], [-4.21, -6.26, -11.986], [-0.094, -10.394, -11.907], [0.095, -6.319, -11.904], [-4.174, -10.441, -11.753], [-2.066, -2.088, -10.467], [-2.109, -6.264, -10.468], [-6.262, -6.264, -10.363], [-2.091, -10.399, -10.202], [2.092, -6.302, -10.201], [-2.087, -4.176, -8.952], [-2.096, -8.27, -8.842], [2.096, -8.43, -8.842], [-6.258, -4.195, -8.837], [-6.265, -8.331, -8.836], [-0.0, -8.35, -7.377], [-0.028, -4.177, -7.412], [-4.166, -12.546, -7.364], [-4.182, -8.329, -7.363], [-4.146, -4.175, -7.412], [-0.001, -6.255, -5.908], [-0.004, -2.11, -5.896], [-4.174, -10.437, -5.906], [-4.17, -6.241, -5.896], [0.001, -10.445, -5.908], [-2.087, -2.087, -4.428], [2.087, -6.262, -4.428], [-6.262, -6.262, -4.428], [-2.087, -10.436, -4.428], [-2.087, -6.262, -4.428], [2.087, -8.349, -2.952], [-6.262, -8.349, -2.952], [-6.262, -4.174, -2.952], [-2.087, -8.349, -2.952], [-2.087, -4.174, -2.952], [0.0, -4.174, -1.476], [-4.174, -12.524, -1.476], [-4.174, -8.349, -1.476], [-4.174, -4.174, -1.476], [0.0, -8.349, -1.476], [0.0, -2.087, 0.0], [-4.174, -10.436, 0.0], [-4.174, -6.262, 0.0], [0.0, -10.436, 0.0], [0.0, -6.262, 0.0], [2.087, -6.262, 1.476], [-6.262, -6.262, 1.476], [-2.087, -10.436, 1.476], [-2.087, -6.262, 1.476], [-2.087, -2.087, 1.476], [-6.262, -8.349, 2.952], [-6.262, -4.174, 2.952], [-2.087, -8.349, 2.952], [-2.087, -4.174, 2.952], [2.087, -8.349, 2.952], [0.0, 0.0, 4.428], [-4.174, -8.349, 4.428], [-4.174, -4.174, 4.428], [0.0, -8.349, 4.428], [0.0, -4.174, 4.428], [-4.187, -10.433, 5.926], [-4.214, -6.271, 5.902], [-0.006, -10.434, 5.89], [0.079, -6.254, 5.911], [-0.008, -2.088, 5.912], [-6.29, -6.269, 7.431], [-2.084, -10.474, 7.378], [-2.067, -6.255, 7.269], [-2.106, -2.006, 7.378], [2.128, -6.278, 7.5], [-2.322, -4.169, 8.714], [-1.756, -8.319, 8.751], [-6.406, -4.178, 8.891], [2.16, -8.376, 9.002], [-6.207, -8.334, 8.943], [-3.714, -8.305, 10.216], [-0.347, -4.208, 10.18], [-4.339, -4.218, 10.323], [0.132, -8.314, 10.561], [0.007, -0.067, 10.631], [-6.181, -8.412, 11.651], [-4.243, -10.268, 11.902], [-4.305, -6.327, 11.904], [0.109, -6.1, 11.94], [0.05, -2.356, 11.972], [-0.122, -10.491, 11.992], [-4.05, -4.248, 13.429], [-2.279, -10.409, 13.643], [-2.099, -1.992, 13.595], [-2.183, -6.503, 13.659], [2.071, -6.522, 13.776], [-6.302, -6.301, 13.757], [-0.192, -4.304, 13.828], [-0.046, -0.116, 13.878], [-0.01, -8.416, 13.877], [-4.349, -8.464, 13.971], [-6.222, -4.237, 15.675], [-2.21, -4.294, 15.741], [1.924, -4.31, 15.815], [-4.209, -2.237, 15.807], [-2.131, -8.491, 15.807], [-0.101, -6.377, 15.879], [-0.074, -2.216, 15.889], [-4.235, -10.577, 15.917], [-4.226, -6.404, 15.901], [2.022, -8.47, 15.996], [-2.15, -6.393, 17.916], [-0.029, -0.139, 17.914], [-2.119, -10.58, 17.877], [-0.084, -4.298, 17.934], [2.012, -6.367, 17.94], [-4.214, -4.307, 17.877], [-4.262, -8.478, 17.893], [-2.163, -2.233, 17.927], [-0.086, -8.469, 17.922], [-6.324, -6.364, 17.877], [2.004, -4.272, 19.955], [-4.235, -2.215, 19.931], [2.03, -8.479, 19.95], [-4.246, -6.389, 19.947], [-2.175, -8.485, 19.925], [-0.069, -2.229, 19.955], [-0.057, -6.373, 19.965], [-6.298, -4.299, 19.921], [-4.231, -10.566, 19.918], [-2.144, -4.327, 19.967], [-2.145, -6.424, 21.99], [-0.037, -0.122, 21.939], [-2.154, -10.564, 21.931], [-0.065, -4.298, 22.041], [2.025, -6.346, 21.994], [-4.228, -4.286, 21.98], [-4.251, -8.495, 21.969], [-2.148, -2.255, 21.996], [-0.087, -8.481, 21.942], [-6.336, -6.358, 21.99]]}}], "notes_on_the_results": {"notes": ["in cells 1, 2 and 3 the two interfaces together are rich in the semiconductor's anions, as the search could choose among a face's endings and add atoms; a real contact with fewer to draw on could have another barrier", "at electron barriers under 0.09 eV the Fermi level is inside r²SCAN's own conduction band, whose electrons may hold the barrier up", "in 2 of its 3 cells the two crystals have mixed, so the interface isn't abrupt: the barrier there is that of the mixed layer found, and not of the contact's own crystal and face, and the interface energy includes the heat of that reaction, as far as this thin cell and short search let it go", "the search could add or remove atoms at the chemical potentials given, as if from a reservoir, and the interface energy includes what that gained; had the two crystals been their only source, with pure elements left over, the same cells would give 0.64 J/m², or less if those elements reacted in turn"]}, "run_times": ["structure search with the learned potential PET-MAD, 3 runs (150 to 173 atoms): 625 to 1,018 s each on 16 vCPUs (AMD EPYC).", "r²SCAN relaxation in our DFT code, 3 runs (150 to 173 atoms): 135 to 184 s each on 16 vCPUs (AMD EPYC).", "r²SCAN single point in our DFT code (173 atoms): 341 s on 60 vCPUs (AMD EPYC).", "r²SCAN single point in our DFT code, 2 runs (150 to 156 atoms): 241 to 247 s each on 60 vCPUs (AMD EPYC)."]}